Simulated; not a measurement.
{"formula": "InPu2Br6", "space_group": "P-31m", "property": "effective masses", "method": {"name": "r²SCAN+rVV10 without spin–orbit coupling or phonons, as the bare bands' conductivity masses, averaged over each edge's carriers at 300 K", "program": "The DFT code and BoltzTraP2 26.3.1"}, "notes": ["A carrier's mass is the harmonic mean over directions.", "The distance to the next band is the least at one k-point, among the states within 0.1 eV of the edge.", "The masses are averaged over magnetic domains.", "The moments are held in their order, which a real crystal may have lost at 300 K. Another order, even of nearly the same energy, can halve or double a heavy mass.", "Values are capped at 50 mₑ. A heavier mass is only rough, and the interpolation's noise can make it far too light.", "In reality an actinide's 5f bands are much changed by spin–orbit coupling and by correlation, which are left out, so the figures for any edge that is made of them are only a rough guide.", "The remaining notes are on the crystal's structure and ground state.", "A partly filled 5f shell has several states in r²SCAN, and a calculation can end in one that is up to 0.1 eV per atom above the lowest, with another gap and another ranking of the magnetic orders.", "r²SCAN puts the filled 5f levels of plutonium too high and the empty ones too low, so the real gap may be much wider than r²SCAN's, as it was by 1.5 to 2 eV in our tests of three dioxides.", "r²SCAN+rVV10 can choose the wrong magnetic order, or give one to a crystal that really has none."], "caution": "Some of these results are doubtful; see the notes after them.", "structure": {"cell": {"a": 7.561, "c": 6.776}, "sites": [["In", "1a", 0, 0, 0], ["Pu", "2d", "1/3", "2/3", 0.5], ["Br", "6k", 0.3658, 0, 0.2517]], "relaxed_in": "r²SCAN+rVV10", "starting_structure": "a calculated one from the Alexandria database"}, "values": {"electron_mass_mₑ": 40, "electron_masses_by_direction_mₑ": {"in the ab plane": 29, "along c": "over 50"}, "electron_density_of_states_mass_mₑ": 13, "effective_density_of_conduction_states_at_300_K_per_cm3": 1.1e+21, "distance_to_the_next_conduction_band_of_its_spin_eV": 0.18, "hole_mass_mₑ": "over 50", "hole_masses_by_direction_mₑ": {"in the ab plane": "over 50", "along c": "over 50"}, "hole_density_of_states_mass_mₑ": 15, "effective_density_of_valence_states_at_300_K_per_cm3": 1.5e+21, "distance_to_the_next_valence_band_of_its_spin_eV": 0.41}, "ground_state": {"method": "r²SCAN+rVV10", "program": "dft", "energy_above_hull_meV_per_atom": 94, "magnetic_order": "antiferromagnetic", "kind_of_order_is_decided_in_this_method": false}, "notes_on_the_results": {"notes": ["Electrons: 28.7 mₑ in the ab plane and 170 along c, with a harmonic mean of 39.8. Their density-of-states mass, with all bands and valleys, is 12.8 mₑ. At the edge's own wavevector, the next band of its spin lies 0.26 eV higher. Among the states within 0.1 eV of the edge, that vertical distance falls to about 0.18 eV.", "Holes: 130 mₑ in the ab plane and 89 along c, with a harmonic mean of 110. Their density-of-states mass, with all bands and valleys, is 15.4 mₑ. At the edge's own wavevector, the next band of its spin lies 0.43 eV lower. Among the states within 0.1 eV of the edge, that vertical distance falls to about 0.41 eV.", "The gap of these bands, 0.27 eV, is well under HSE06's, 0.63, so their edges may be other states than the real ones, or have other shapes.", "The magnetic cell is twice as large as the crystal's primitive cell. That folds the bands, so the next band can be the same one, brought from another wavevector.", "The remaining notes are on the crystal's structure and ground state.", "The ground state's moments on plutonium are the spins alone, without the orbital moments that spin–orbit coupling brings. The real moments on plutonium, and their order, may be quite different, or they may vanish.", "The magnetic order is undecided, since the states that were compared may fill their orbitals differently.", "In its magnetic order, a distortion strains the crystal by up to 2.0% and shifts atoms by up to 0.06 Å, which is averaged out in the structure that is given."], "on_the_method": {"known_error": "We have no test on magnets or on bands as narrow as its electrons' and holes', whose masses depend strongly on the functional, and whose real carriers often hop as small polarons."}}, "run_times": {"this_property": ["r²SCAN+rVV10 single point with band energies, 4 runs (18 atoms, 96 k-points, spin-polarised): from 3.0 min (bands at 30 k-points) to 5.7 min (bands at 320 k-points) on 16 vCPUs (Intel Xeon), summing to 18 min.", "BoltzTraP2, band interpolation and Boltzmann transport (18 atoms, 14 bands, 55 irreducible k-points): 3 s on 4 vCPUs (AMD EPYC).", "Together these used 4.7 vCPU-hours."]}}